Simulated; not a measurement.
{"formula": "PdTeSe4", "space_group": "C2/m", "property": "optical response and colour of a metal", "method": {"name": "r²SCAN+rVV10", "program": "dft", "known_error": "In our tests on 21 metals, its reflectance near 633 nm missed the measured one by 4 percentage points in the median, but by 19 to 28 in copper, TiN and AuAl₂, and in an earlier test by 38 in VN."}, "notes": ["The spectrum is that of independent particles, without local fields or spin–orbit coupling. The free electrons' damping isn't calculated, but taken as 0.1 eV. The transitions between bands are smeared by 0.1 eV, and their lifetimes, which would smooth peaks and dips, are left out.", "A reflectance is a flat surface's at normal incidence, and the colour is that of its mirror reflection in daylight. They and ε are means over polarisations. The film is free-standing and has that mean ε, and the sunlight is AM1.5G. The sphere is far smaller than the wavelength, and a value for a range is a mean over photon energy."], "values": {"unscreened_plasma_energy_of_free_electrons_eV": null, "polarisation_of_plasmon_and_onset": "none, as they are those of the mean ε", "lowest_plasmon_eV": null, "interband_onset_eV": null, "reflectance_percent": {"450 nm": 59, "550 nm": 57, "633 nm": 52, "650 nm": 53}, "permittivity_at_633_nm": {"ε1": 15, "ε2": 26}, "interband_ε2": {"0.5 eV": 7.3, "0.75 eV": 6.0, "1 eV": 5.9, "1.25 eV": 8.3, "1.5 eV": 22, "2 eV": 26, "3 eV": 19, "5 eV": 3.8}, "colour_CIELAB": {"L*": 80, "a*": -2, "b*": -3, "C*": 4}, "sunlight_absorbed_by_an_opaque_piece_percent": 48, "daylight_through_a_10_nm_film_percent": 15, "width_of_hyperbolic_range_eV": 0.0, "absorption_of_a_small_sphere_in_water_um2_per_um3": {"400 to 700 nm": 9.4, "700 to 1350 nm": 2.0}, "mean_interband_ε2_from_800_to_2500_nm": 9.3}, "structure": {"cell": {"a": 11.629, "b": 3.756, "c": 8.367, "beta": 125.11}, "sites": [["Pd", "2a", 0, 0, 0], ["Te", "2d", 0, 0.5, 0.5], ["Se", "4i", 0.1527, 0, 0.8008], ["Se", "4i", 0.3529, 0, 0.7804]], "relaxed_in": "r²SCAN+rVV10", "starting_structure": "a calculated one from the Alexandria database"}, "ground_state": {"method": "r²SCAN+rVV10", "program": "dft", "energy_above_hull_meV_per_atom": 57, "magnetic_order": "none"}, "notes_on_the_results": {"notes": ["In this method it is a semimetal, whose few free carriers depend on how the Fermi level is smeared. Their plasma energy comes out about 1.2 eV (1.6 along a, 1.1 perpendicular to the ab plane and 1.0 along b), which is too rough to count as a value, and the plasmon gets none either.", "Up to 8 eV, the mean ε₂ of the transitions between bands has local peaks of 7.4 at 0.6 eV, 31 at 2.3 eV and 5.3 at 7.4 eV. It is already over 1 at 0.3 eV, the lowest energy that is looked at, so no onset is given.", "At 633 nm, by axis, ε is 9.9 + 36i along b, 15 + 16i at 16° from a and 19 + 25i at 51° from c. Depending on the polarisation, the reflectance runs from 45 to 60%, a contrast of 15 points.", "The absorption of a small sphere of it in water has no strong, clear peak between 0.5 and 5 eV, but rises to 93 μm² per μm³ by 5 eV. The sphere's plasmon needs ε₁ near −3.5 and a small ε₂.", "From 4.83 eV to 7.22 eV, ε₁ is negative for one polarisation and positive for another, and that is the widest of several such stretches. But to count as hyperbolic it has to be larger in size than ε₂ in both, and no such range is 0.05 eV wide. Within that stretch it comes nearest at 5.17 eV, where ε is −2.4 + 3.8i at 56° from c and 1.8 + 2.9i at 21° from a."]}, "run_times": {"this_property": ["r²SCAN+rVV10 single point with independent-particle optics (6 atoms, 432 k-points, 216-point k-mesh for the optics, 97 bands, k·p interpolation between the k-points): 88 s on 4 vCPUs (AMD EPYC)."]}}